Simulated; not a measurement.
{"formula": "MgZnPdF6", "space_group": "P-31c", "property": "magnetic ground state among collinear orders", "method": {"name": "r²SCAN", "program": "dft", "known_error": "On insulators without a U in our tests, it told rightly whether a magnet has a net moment or is an antiferromagnet in 124 of 135, missed measured ordered moments by 0.4 μB on average, and gave an order to 9 of 22 that really have none. Its competing phases and elements may have used one too. Put on one zero, their energies agreed within 0.13 meV per atom in nine of ten, but about one magnetic run in fifty ended in another state."}, "notes": ["The moments are spins alone, and a site's is that within a sphere whose radius is about 0.4 of its atom's shortest bond."], "caution": "Some of these results are doubtful; see the notes after them.", "values": {"magnetic_order": "antiferromagnetic", "kind_of_order_is_decided_in_this_method": true, "net_moment_μB_per_formula_unit": 0.0, "site_moments_μB": {"Pd": [1.46, -1.46], "F": [0.06, -0.06]}, "list_of_orders": [{"order": "the ground state's order (spins opposed in all of the Pd–Pd pairs at 4.58 Å and none at 5.22 Å)", "energy_meV_per_magnetic_atom": -6.4}, {"order": "spins opposed in none of the Pd–Pd pairs at 4.58 Å and 2/3 at 5.22 Å", "energy_meV_per_magnetic_atom": -4.4}, {"order": "spins opposed in half of the Pd–Pd pairs at 4.58 Å and 2/3 at 5.22 Å", "energy_meV_per_magnetic_atom": -3.3}, {"order": "spins opposed in half of the Pd–Pd pairs at 4.58 Å and none at 5.22 Å", "energy_meV_per_magnetic_atom": -3.2}, {"order": "parallel spins", "energy_meV_per_magnetic_atom": 0}]}, "structure": {"cell": {"a": 5.219, "c": 9.154}, "sites": [["Mg", "2c", "1/3", "2/3", 0.25], ["Zn", "2d", "2/3", "1/3", 0.25], ["Pd", "2b", 0, 0, 0], ["F", "12i", 0.0061, 0.3524, 0.1341]], "relaxed_in": "r²SCAN", "starting_structure": "a calculated one from the Alexandria database"}, "ground_state": {"method": "r²SCAN", "program": "dft", "energy_above_hull_meV_per_atom": 30}, "notes_on_the_results": {"notes": ["By their coarse meshes of k-points, the list's energies can be several meV off.", "Spins are opposed in all of the Pd–Pd pairs at 4.58 Å and in none at 5.22 Å. The spins form alternating (001) layers, 4.6 Å apart.", "This is the lowest state found from eight collinear starts. The list's distances and energies, per Pd, are from rougher runs with fewer k-points, on the structure relaxed from parallel spins. With the full k-points, and relaxed only where that promised a gain, this state lies 6.4 meV per Pd below parallel spins. Relaxing this order promised next to no gain, so its structure is the one to which the parallel start relaxed. The list leaves out further states, from −2.3 up.", "Without a U, the gap in r²SCAN of a compound with moments on an open d shell can be several times too narrow."]}}